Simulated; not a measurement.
{"formula": "Sr2Ni3IrSb4", "space_group": "P-4m2", "property": "magnetic ground state among collinear orders", "method": {"name": "r²SCAN", "program": "dft", "known_error": "On metals of V to Ni other than oxides and halides in our tests, it told rightly whether a magnet has a net moment or is an antiferromagnet in 82 of 96, made strong magnets' net moments 14% too large on average, and gave moments to 13 of 22 that have no magnetic order. Its competing phases and elements may have used any of our builds. Put on one zero, their energies agreed within 0.13 meV per atom in nine of ten, but about one magnetic run in fifty ended in another state."}, "notes": ["The moments are spins alone, and a site's is that within a sphere whose radius is about 0.4 of its atom's shortest bond.", "A label such as Ni1 counts that element's sites, in the structure's order.", "The values leave out spin–orbit coupling."], "caution": "Some of these results are doubtful; see the notes after them.", "values": {"magnetic_order": "ferromagnetic", "kind_of_order_is_decided_in_this_method": false, "net_moment_μB_per_formula_unit": 0.13, "magnetisation_T": 0.007, "site_moments_μB": {"Ni1": 0.06, "Ir": 0.05}, "spin_polarisation_at_fermi_level_percent": -3, "list_of_orders": [{"order": "parallel spins", "energy_meV_per_magnetic_atom": 0}, {"order": "no moments", "energy_meV_per_magnetic_atom": 1.0}]}, "structure": {"cell": {"a": 4.522, "c": 10.275}, "sites": [["Sr", "2g", 0, 0.5, 0.2458], ["Ni", "1a", 0, 0, 0], ["Ni", "2g", 0, 0.5, 0.6201], ["Ir", "1b", 0.5, 0.5, 0], ["Sb", "1c", 0.5, 0.5, 0.5], ["Sb", "1d", 0, 0, 0.5], ["Sb", "2g", 0, 0.5, 0.8691]], "relaxed_in": "r²SCAN", "starting_structure": "a calculated one from the Alexandria database"}, "ground_state": {"method": "r²SCAN", "program": "dft", "energy_above_hull_meV_per_atom": 47}, "notes_on_the_results": {"notes": ["By their coarse meshes of k-points, the list's energies can be several meV off.", "The polarisation is averaged over about 0.1 eV, and is negative since it favours the minority spin.", "The magnetic order is undecided, since the lowest states are too close to rank with confidence. The values are for one of them. DFT often gives a metal weak moments that the real one lacks, so this one's may not be real.", "No state is clearly lower than this one, of those found from seven collinear starts. The list's distances and energies, per magnetic atom, are from rougher runs with fewer k-points, on the structure relaxed from parallel spins. With the two compared states relaxed and with the full k-points, the best other state lies 0.2 meV per magnetic atom higher. One rougher run, whose opposed spins are slight within the atomic spheres, ended 0.1 meV per magnetic atom below parallel spins, and isn't counted among the other states. The atoms that count as magnetic here are 1/3 of the Ni and all of the Ir."]}}